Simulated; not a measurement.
{"formula": "Sc4SeS3", "space_group": "Cmmm", "property": "electric field gradients and quadrupole couplings", "method": {"name": "r²SCAN", "program": "dft", "known_error": "In our tests on 74 crystals, 83 quadrupole couplings of various elements lay typically 10% from the measured ones, and within 25% four times in five, though small ones can be far off."}, "notes": ["The gradients are for atoms at rest. Vzz is the tensor's principal value of largest size. A coupling is the size of eQVzz/h, for the isotope's tabulated quadrupole moment Q (Stone, IAEA, INDC(NDS)-0833, 2021). A site's number counts its element's sites in the structure's order."], "caution": "Some of these results are doubtful; see the notes after them.", "structure": {"cell": {"a": 7.48, "b": 10.549, "c": 3.724}, "sites": [["Sc", "4g", 0.2283, 0, 0], ["Sc", "4j", 0, 0.2384, 0.5], ["Se", "2c", 0.5, 0, 0.5], ["S", "2d", 0, 0, 0.5], ["S", "4e", 0.25, 0.25, 0]], "relaxed_in": "r²SCAN", "starting_structure": "a calculated one from the Alexandria database"}, "values": {"sites": {"Sc1": {"Vzz_1e21_V_per_m2": 0.49, "asymmetry": 0.23, "Vzz_axis": "along b (towards a neighbouring S)", "isotope": "45Sc", "quadrupole_coupling_size_MHz": 2.61, "highest_NQR_line_MHz": 0.557}, "Sc2": {"Vzz_1e21_V_per_m2": -0.67, "asymmetry": 0.39, "Vzz_axis": "along b (along its bonds to S and Se)", "isotope": "45Sc", "quadrupole_coupling_size_MHz": 3.54, "highest_NQR_line_MHz": 0.746}, "Se": {"Vzz_1e21_V_per_m2": -1.46, "asymmetry": 0.87}, "S1": {"Vzz_1e21_V_per_m2": 0.22, "asymmetry": 0.85, "isotope": "33S", "quadrupole_coupling_size_MHz": 0.364, "highest_NQR_line_MHz": 0.203}, "S2": {"Vzz_1e21_V_per_m2": -0.72, "asymmetry": 0.7, "isotope": "33S", "quadrupole_coupling_size_MHz": 1.2, "highest_NQR_line_MHz": 0.649}}}, "ground_state": {"method": "r²SCAN", "program": "dft", "energy_above_hull_meV_per_atom": 32, "magnetic_order": "none"}, "notes_on_the_results": {"notes": ["At Se, S1 and S2, a coarser mesh of k-points may change the gradient by up to a quarter, or by 0.04 × 10²¹ V/m² where it is small.", "Where the asymmetry is near 1, Vzz's sign and axis say little.", "The remaining notes are on the crystal's structure and ground state.", "Another structure of this formula, one built by analogy with a form of Y₄SeS₃, in space group P6_3/mmc, lies 21 meV per atom below the crystal."]}, "run_times": {"this_property": ["r²SCAN single point with electric field gradients, 2 runs (8 atoms): 10 s (1,296 k-points) and 16 s (2,662 k-points) on 16 vCPUs (AMD EPYC)."]}}